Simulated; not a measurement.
{"step": "Co(Cp)* → Co(cyclo[CCHCHCHCH])* + H*", "abbreviations": {"Cp": "cyclopentadienyl, C5H5"}, "face": "CoSi(100)", "about": "Part of a network of reactions for the thermal atomic layer deposition of CoSi on itself. The slab was cut from the crystal at rev-vdW-DF2's lattice (a = 4.419 Å), and is 7.5 Å thick, with its lowest 50% of atoms held and Co and Si outermost. In rev-vdW-DF2 it had the lowest surface energy, by only 1 to 3%, of 29 endings of 6 low-index faces that aren't polar, each in its smallest cell, at chemical potentials midway between those of the film's equilibria with its two neighbouring solids. In rev-vdW-DF2's tests of this slab with Cl, CO and an adatom, a finer k-mesh than the energies' moved an energy of adsorption by up to 0.008 eV (0.5%), a wider cell (where the site was the same) by 0.005 eV (0.3%), and more held layers by 0.01 eV (0.7%), where the percentages are of those energies' mean size. The clean slab has no moment in rev-vdW-DF2, but r²SCAN+rVV10 has a magnetic state that is 20 meV an atom lower, which isn't used.", "method": "Plane-wave PAW DFT in our DFT code. rev-vdW-DF2 made the structures and vibrations, from starts that learned potentials proposed, and r²SCAN+rVV10, optB88-vdW and RPBE are single points on those structures. optB88-vdW is close kin to rev-vdW-DF2, so their agreement shows little, and RPBE has no dispersion, so it binds large fragments too weakly. A star marks what is adsorbed. Each fragment is alone in its cell on a clean face, where a film that grows is crowded and rough. Energies are electronic, with no zero-point energy unless they say so. The slab is Co48Si48, with its lowest 48 atoms held, in a cell of 1.17 nm² by 25 Å, with a dipole correction. Its k-mesh is 2×2 shifted for structures and 3×3 for energies, which are extrapolated from a Gaussian smearing of 0.2 eV. Each energy had a search for lower electronic states. rev-vdW-DF2's also tested for a magnet, and the other methods have spin only where it found one. Wavenumbers are with the slab held still, so by the reduced mass the stretch of a bond to one of its atoms is too low, by up to about half where that atom is much the lighter. Reactants and products are each at their lowest found, and apart, from runs that aren't among those timed here. Atoms count as bonded within 1.22 times the sum of their covalent radii plus 0.1 Å, and hollows of different stacking aren't told apart.", "search": "The learned potential PET-MAD began 18 scans and 40 guesses with the bonds half made, and refined the lowest, which it also tried at 24 other places. Another learned potential climbed from 32 copies of the lowest tops. DFT tried 2 of the lowest paths, and a lower one may exist. Moves between sites and conformers are taken to be faster than the step. One calculator jumped between all these structures, which is the likely cause of any warning on its trajectory's energy.", "known_errors": ["Against 15 barriers of small molecules on Ru, Rh, Ir and NiAl, derived from measurements (three are those of functionals that match molecular beams, one of them RPBE), the mean absolute error was 0.41 eV (46% of the mean size) in rev-vdW-DF2, 0.50 (55%) in r²SCAN+rVV10, 0.35 (39%) in optB88-vdW and 0.16 (18%) in RPBE. On average rev-vdW-DF2 put the 7 from the gas 0.56 eV (77%) too low, the 5 splittings on the surface 0.29 eV (31%) too low and the 3 recombinations 0.28 eV (22%) too high. In rev-vdW-DF2, 29 differences between them of over 0.2 eV (0.87 on average) were 58% off, and 86% had the right sign. So rev-vdW-DF2 missed our pass mark (0.2 eV and 25%, with differences under 50% off and 85% right in sign). RPBE met it. Trends between faces are barely tested. No measured case had a halogen, a precursor or a large ligand, or was on Mo or a silicide.", "In all 26 whole reactions that were checked against tabulated enthalpies (of metal halides, carbonyls and RuO₄), all four methods put the way from the gaseous precursor to the film too far uphill, by a mean 1.6 to 1.9 eV a molecule (47% to 57% of the mean size). Their spread doesn't show this error, and how it's shared among the steps is unknown.", "A random 162 steps were searched again on PET-MAD alone, about three times as hard and from another seed. In rev-vdW-DF2 its top was over 0.1 eV lower (about 14% of a typical barrier) in 24, and that much higher in 11. Only 10 of the lower ones were converged saddles that lead to the products, and those were at most 0.5 eV lower.", "As a test of the program alone, VASP made r²SCAN+rVV10 single points on the same structures for 1099 steps of smaller fragments without spin. Its barriers differed from our DFT code's by a mean 0.004 eV (0.6% of their mean size), and by at most 0.03."], "outcome": "The top is a saddle that was converged on DFT's forces, with a negative curvature along its mode. DFT relaxations from its two sides gave the structures before and after it. Those could stop at 0.05 eV/Å, so either may be a shelf and no true minimum.", "top_above_the_reactants_eV": {"rev-vdW-DF2": 0.87, "r²SCAN+rVV10": 0.87, "optB88-vdW": 0.96, "RPBE": 1.04, "range": "0.17 eV, 18% of their mean size (0.09 eV without RPBE)"}, "reaction_energy_eV": {"rev-vdW-DF2": 0.63, "r²SCAN+rVV10": 0.63, "optB88-vdW": 0.67, "RPBE": 0.76, "range": "0.13 eV, 19% of their mean size (0.04 eV without RPBE)", "signs": "agree"}, "rates": {"about": "By transition-state theory, at kT/h over the highest in free energy of the top and the two sides, with no tunnelling, diffusion or count of equivalent paths. Where two fragments meet, a constant is per site, and is to be multiplied by both coverages. The adsorbate's atoms vibrate harmonically on a rigid slab, with imaginary modes and those under 50 cm⁻¹ raised to that, which understates the entropy of what is loosely bound.", "°C": [200, 300, 400], "forward": {"rev-vdW-DF2_zero_point_change_to_the_top_eV": -0.15, "rev-vdW-DF2_prefactor_over_the_top_at_300_°C_per_s": "1.6e+12", "log10_rate_constant_per_s": {"rev-vdW-DF2": [4.4, 5.8, 6.8], "r²SCAN+rVV10": [4.5, 5.9, 6.9], "optB88-vdW": [3.6, 5.1, 6.2], "RPBE": [2.7, 4.4, 5.6], "range": [1.8, 1.5, 1.3], "range_without_RPBE": [0.9, 0.8, 0.7]}}, "backward": {"rev-vdW-DF2_zero_point_change_to_the_top_eV": -0.02, "rev-vdW-DF2_prefactor_over_the_top_at_300_°C_per_s": "8.4e+12", "log10_rate_constant_per_s": {"rev-vdW-DF2": [10.5, 11.0, 11.3], "r²SCAN+rVV10": [10.6, 11.1, 11.4], "optB88-vdW": [10.0, 10.6, 11.0], "RPBE": [10.2, 10.7, 11.1], "range": [0.6, 0.5, 0.4], "range_without_RPBE": [0.6, 0.5, 0.4]}}}, "in_rev-vdW-DF2": {"apart": {"Co(Cp)*": "Co to 3 Co and 2 Si", "Co(cyclo[CCHCHCHCH])*": "Co to 3 Co and 2 Si; C to 1 Co", "H*": "H to 1 Co and 1 Si"}, "along_the_path": {"before": {"eV_against_the_top_on_the_structures_mesh": -0.9, "parting_C4–H5_Å": 1.09, "bonded": "Co to 3 Co and 2 Si"}, "top": {"eV_against_the_top_on_the_structures_mesh": 0.0, "parting_C4–H5_Å": 1.75, "bonded": "Co to 3 Co and 2 Si; C to 1 Co; H to 1 Co"}, "after": {"eV_against_the_top_on_the_structures_mesh": -0.05, "parting_C4–H5_Å": 2.13, "bonded": "Co to 3 Co and 2 Si; C to 1 Co; H to 1 Co and 1 Si"}}, "at_the_top": {"bonds_to_the_slab_Å": {"Co1–Si(s)": [2.2, 2.22], "Co1–Co(s)": [2.59, 2.62, 2.75], "C4–Co(s)": [1.94], "H5–Co(s)": [1.52]}, "own_bonds_Å": {"Co1–C2": 2.07, "Co1–C4": 1.99, "C2–C4": 1.45, "Co1–C6": 2.08, "C4–C6": 1.45, "Co1–C8": 2.09, "C6–C8": 1.42, "Co1–C10": 2.11, "C2–C10": 1.42, "C8–C10": 1.44}, "bader_charge_e": -0.48, "bader_charges_e": {"Co1": 0.05, "C2": -0.1, "C4": -0.26, "C6": -0.1, "C8": -0.1, "C10": -0.09}, "work_function_eV": {"clean": 4.79, "with_it": 4.38}, "d_band_centre_of_the_bonded_atoms_when_clean_eV": -1.15, "largest_move_of_a_slab_atom_Å": 0.26, "wavenumbers_cm-1": "651i 88 136 155 171 211 264 363 369 435 496 563 628 787 798 814 818 853 877 988 1021 1039 1104 1162 1266 1313 1375 1379 1806 3110 3119 3132 3144", "structure_Å": "Co1 0.00 0.00 1.19; C2 -1.47 -0.53 2.54; H3 -2.54 -0.32 2.41; C4 -0.75 -1.66 1.98; H5 -0.87 -3.30 1.37; C6 0.61 -1.54 2.45; H7 1.42 -2.23 2.21; C8 0.75 -0.30 3.12; H9 1.67 0.11 3.53; C10 -0.55 0.31 3.20; H11 -0.78 1.27 3.67; Co(s) -1.61 0.14 -0.87; Si(s) 0.59 -0.81 -0.78; Si(s) 0.00 1.93 0.14; Co(s) 2.16 0.76 -0.02; Co(s) -1.01 -2.35 0.19"}}, "run_times": ["a search for a fragment's poses with the learned potential PET-MAD (107 atoms): 721 s on 16 vCPUs (AMD EPYC).", "a search for a step's saddles with the learned potential PET-MAD (107 atoms): 1,399 s on 16 vCPUs (AMD EPYC).", "rev-vdW-DF2 search for a saddle and its ends in our DFT code, with the learned potential PET-MAD choosing the steps (107 atoms): 1,220 s on 16 vCPUs (AMD EPYC).", "rev-vdW-DF2 relaxation of a slab in our DFT code (96 atoms): 26 s on 16 vCPUs (AMD EPYC).", "rev-vdW-DF2 single point on a slab in our DFT code, with a search for lower electronic states, 3 runs (96 to 107 atoms): 18 to 723 s each on 16 vCPUs (AMD EPYC).", "r²SCAN+rVV10 single point on a slab in our DFT code, with a search for lower electronic states, 2 runs (96 to 107 atoms): 173 to 266 s each on 16 vCPUs (AMD EPYC).", "optB88-vdW single point on a slab in our DFT code, with a search for lower electronic states, 2 runs (96 to 107 atoms): 42 to 69 s each on 16 vCPUs (AMD EPYC).", "RPBE single point on a slab in our DFT code, with a search for lower electronic states, 2 runs (96 to 107 atoms): 36 to 72 s each on 16 vCPUs (AMD EPYC, Intel Xeon).", "searches for saddles and their ends with a learned potential, and not DFT (107 atoms): 24 s on one shared H100.", "rev-vdW-DF2 force constants of an adsorbate by finite differences in our DFT code, 2 runs (107 atoms): 809 to 909 s each on 16 vCPUs (AMD EPYC)."]}